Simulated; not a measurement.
{"fragment": "SiHI2", "formula": "SiHI2", "covered_by": "CH2CHCH2*, 7 in the cell, or 6.3 a nm²", "face": "CoSi₂(111)", "about": "Part of a network of reactions for the thermal atomic layer deposition of CoSi2 on itself. The slab was cut from the crystal at rev-vdW-DF2's lattice (a = 5.349 Å), and is 10.7 Å thick, with its lowest 50% of atoms held and Si outermost. In rev-vdW-DF2 it had the lowest surface energy of 18 endings of 9 low-index faces that aren't polar, each in its smallest cell, at chemical potentials midway between those of the film's equilibria with its two neighbouring solids. In rev-vdW-DF2's tests of this slab with Cl, CO and an adatom, a finer k-mesh than the energies' moved an energy of adsorption by up to 0.02 eV (1.6%), a wider cell (where the site was the same) by 0.01 eV (1.2%), and more held layers by 0.09 eV (7.5%), where the percentages are of those energies' mean size.", "method": "Plane-wave PAW DFT in our DFT code. rev-vdW-DF2 made the structures and vibrations, from starts that learned potentials proposed, and r²SCAN+rVV10, optB88-vdW and RPBE are single points on those structures. optB88-vdW is close kin to rev-vdW-DF2, so their agreement shows little. RPBE has no dispersion, so it binds large fragments too weakly, to the slab and to each other. A star marks what is adsorbed. Energies are electronic, with no zero-point energy unless they say so. PET-MAD ran with D3 dispersion. The slab is Co36Si72, with its lowest 54 atoms held, in a cell of 1.12 nm² by 30 Å, with a dipole correction. Its k-mesh is 2×2 shifted for structures and 3×3 shifted for energies, which are extrapolated from a Gaussian smearing of 0.2 eV. Each energy had a search for lower electronic states. rev-vdW-DF2's also tested for a magnet, and the other methods have spin only where it found one. In a bond or a structure the slab's atoms are marked (s) and the layer's (l), and z is from the slab's highest atom under the layer alone. Atoms count as bonded within 1.22 times the sum of their covalent radii plus 0.1 Å, and hollows of different stacking aren't told apart. Wavenumbers are with the slab held still, so by the reduced mass the stretch of a bond to one of its atoms is too low, by up to about half where that atom is much the lighter. The layer is held still too, so the stretch of a heavy atom's bond to one of its light atoms can be several times too low. The layer's copies are spectators, and whatever the equation names is added to them. Every structure has that same count, which stay whole on the slab but are arranged anew, and its energy is taken against the layer alone, as its own search arranged it, which needn't be the lowest way. What is added can squeeze the spectators into the rest of a small cell, which can cost more than on a wide face at this coverage. Only a metal atom that is added, bare or in a complex, may bond to spectators, and not if one of its ligands is their like. Any other bond to one counts as another species, and so as another step. Whether such a layer would form, or last at a process's temperature, isn't tested here.", "the_layer_alone_in_rev-vdW-DF2": {"copies_by_their_bonds": {"C to 1 Si": 5, "C to 1 Co; C to 1 Si (×2)": 2}, "it_rebuilds_the_face": "It moves atoms of the slab by up to about 0.9 Å."}, "known_errors": ["Against 9 binding energies of H, O and small molecules on Ru, Rh and Ir, derived from measurements, the mean absolute error was 0.33 eV (29% of the mean size) in rev-vdW-DF2, 0.49 (43%) in r²SCAN+rVV10, 0.33 (29%) in optB88-vdW and 0.29 (25%) in RPBE. In rev-vdW-DF2, all of them were too strong. RPBE's error is mostly that of NH₃ and two alkanes, which it binds too weakly or not at all. In rev-vdW-DF2, 7 differences between them of over 0.2 eV (0.61 on average) were 25% off, and 100% had the right sign. So rev-vdW-DF2 missed our pass mark (0.2 eV and 25%, with differences under 50% off and 85% right in sign). Trends between faces are barely tested. No measured case had a halogen, a precursor or a large ligand, or was on Mo or a compound.", "That check is of clean faces. Among spectators only two values were checked, water's binding among O on Ru and CO's barrier to burning among O on Rh (with 0.44 of a layer, against the measured 0.5), and the mean absolute error was 0.18 eV (20% of the mean size) in rev-vdW-DF2, 0.33 (37%) in r²SCAN+rVV10, 0.18 (21%) in optB88-vdW and 0.27 (30%) in RPBE. These are too few for a pass.", "A lower arrangement may exist. A fragment that is no step's reactant has seldom had such a start.", "Of 161 random states and tops on covered faces, a search twice as long from another seed found one lower by over 0.1 eV for 29 (18%), by 1.12 eV at most, and only a higher one for 25. It found one for 1 of the 2 that had none.", "In 14 random cases with no spin in the narrower cells, VASP's r²SCAN+rVV10 gave the saddles' heights over their two ends within 0.008 eV of this program's on average (1.0% of their mean size), and 0.04 eV at worst."], "search": "The learned potential PET-MAD relaxed 121 starts, and then 64 changes to the lowest. One more had DFT's state on the clean face, held while the spectators settled. Some were set aside, as two spectators came within bonding distance (36 starts); a spectator rose out of contact with the slab (20 starts); it bonded to a spectator (17 starts); a spectator broke up (7 starts). Another learned potential relaxed the lowest again. DFT relaxed 6 of the proposed structures.", "reaction": "2 HI(g) + SiH4(g) → SiHI2* + 2.5 H2(g)", "its_energy_eV": {"covered": {"rev-vdW-DF2": -0.59, "r²SCAN+rVV10": -0.53, "optB88-vdW": -0.83, "RPBE": 0.37, "range": "1.20 eV, 207% of their mean size (0.30 eV without RPBE)", "signs": "differ, but only by RPBE's"}, "clean": {"rev-vdW-DF2": -2.69, "r²SCAN+rVV10": -2.85, "optB88-vdW": -2.69, "RPBE": -1.65}}, "in_rev-vdW-DF2": {"bonded": "it lies clear of the slab", "bonded_on_the_clean_face": "Si to 1 Co and 2 Si", "bonds_to_the_slab_Å": "none, and the nearest contact is 5.46 Å", "own_bonds_Å": {"I1–Si2": 2.52, "Si2–H3": 1.51, "Si2–I4": 2.51}, "bader_charge_e": -0.14, "bader_charges_e": {"I1": -0.43, "Si2": 1.34, "H3": -0.6, "I4": -0.44}, "work_function_eV": {"the_layer_alone": 4.17, "with_it": 4.9}, "moment_of_the_cell_μB": 0.8, "wavenumbers_cm-1": "20 22 25 25 34 67 76 253 327 517 644 2036", "to_the_nearest_spectators_Å": ["Si2–H(l) 2.85", "Si2–H(l) 3.03", "I4–H(l) 3.24"], "structure_Å": "I1 0.00 0.00 5.83; Si2 2.04 -1.37 5.27; H3 2.90 -1.19 6.50; I4 1.45 -3.81 5.37; H(l) 2.34 0.66 3.29; H(l) 0.72 -1.54 2.55; H(l) -1.62 -3.24 4.50"}, "notes": ["SiHI2* is bound differently on the clean face (Si to 1 Co and 2 Si), so the two faces' values are of unlike states."], "doubts": ["Some of these results are doubtful; see the notes after them."], "notes_on_the_results": {"doubts": ["SiHI2*, with the layer, moves an atom of the slab by about 0.93 Å, so it doesn't simply lie on the face as that was cut.", "In rev-vdW-DF2 2 of 6 starts of SiHI2* on the clean face didn't stay as they were. The lowest of those became SiHI* + I*, 0.36 eV below the given state, which may be short-lived."]}, "run_times": ["a search for a fragment's layers with the learned potential PET-MAD (196 atoms): 9,457 s on 16 vCPUs (AMD EPYC).", "anneals by molecular dynamics, and relaxations with a learned potential, and not DFT (164 atoms): 122 s on one shared H100.", "relaxations with a learned potential, and not DFT, 2 runs (164 to 168 atoms): 2 s each on one shared H100.", "rev-vdW-DF2 relaxation of a slab in our DFT code, 12 runs (164 to 168 atoms): 94 to 561 s each on 16 vCPUs (AMD EPYC, Intel Xeon).", "rev-vdW-DF2 single point on a slab in our DFT code, with a search for lower electronic states, 3 runs (164 to 168 atoms): 62 to 2,466 s each on 16 vCPUs (AMD EPYC, Intel Xeon).", "a search for a fragment's poses with the learned potential PET-MAD (112 atoms): 937 s on 16 vCPUs (AMD EPYC).", "a search for a fragment's poses among spectators with the learned potential PET-MAD (168 atoms): 2,710 s on 16 vCPUs (Intel Xeon).", "a search for spectators' places around a held fragment with the learned potential PET-MAD (168 atoms): 894 s on 16 vCPUs (Intel Xeon).", "r²SCAN+rVV10 single point on a slab in our DFT code, with a search for lower electronic states (164 atoms): 289 s on 16 vCPUs (AMD EPYC).", "optB88-vdW single point on a slab in our DFT code, with a search for lower electronic states (164 atoms): 96 s on 16 vCPUs (AMD EPYC).", "RPBE single point on a slab in our DFT code, with a search for lower electronic states (164 atoms): 72 s on 16 vCPUs (AMD EPYC).", "rev-vdW-DF2 force constants of an adsorbate by finite differences in our DFT code (168 atoms): 774 s on 16 vCPUs (AMD EPYC).", "rev-vdW-DF2 single point on a slab in our DFT code, with a search for lower electronic states (168 atoms): 658 s on 32 vCPUs (Intel Xeon).", "r²SCAN+rVV10 single point on a slab in our DFT code, with a search for lower electronic states (168 atoms): 309 s on 32 vCPUs (AMD EPYC).", "optB88-vdW single point on a slab in our DFT code, with a search for lower electronic states (168 atoms): 308 s on 32 vCPUs (AMD EPYC).", "RPBE single point on a slab in our DFT code, with a search for lower electronic states (168 atoms): 158 s on 32 vCPUs (AMD EPYC)."]}